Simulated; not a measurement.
{"formula": "CuMn2F9", "space_group": "C2/m", "property": "magnetic ordering temperature, exchange couplings and magnons", "method": {"name": "r²SCAN linear response, with a classical Monte Carlo", "program": "The DFT code and UppASD 6.0.2"}, "notes": ["These values belong to the calculated collinear order, which may well not be the real one, and another order would have others.", "The spins are turned slightly, with all the electrons free to relax, and the energy is mapped on E = −Σ J e·e over pairs of unit vectors, so a positive J favours parallel spins.", "The response leaves out the U with which the crystal was relaxed.", "The Curie–Weiss temperature is much rougher than an ordering temperature, and can have the wrong sign where couplings compete.", "A coupling's neighbours are the number of such pairs that an atom of its first site has, on average.", "The remaining notes are on the crystal's structure and ground state.", "r²SCAN+U can choose the wrong magnetic order, or give one to a crystal that really has none.", "With a U, an order of the d orbitals can distort a crystal far more than it really does."], "caution": "Some of these results are doubtful; see the notes after them.", "structure": {"cell": {"a": 9.316, "b": 5.37, "c": 6.61, "beta": 91}, "sites": [["Cu", "2a", 0, 0, 0], ["Mn", "4i", 0.3288, 0, 0.3323], ["F", "2d", 0, 0.5, 0.5], ["F", "4f", 0.25, 0.25, 0.5], ["F", "4i", 0.1515, 0, 0.1876], ["F", "8j", 0.0995, 0.2619, 0.8267]], "relaxed_in": "r²SCAN+U (U = 3 eV on Cu and 1.7 eV on Mn)", "starting_structure": "a calculated one, made by putting other elements into a structure from the Materials Project or the Crystallography Open Database and relaxing it with the learned potential PET-OMat"}, "values": {"curie_temperature_K": 265, "mean_field_temperature_K": 371, "curie_weiss_temperature_K": 371, "model_keeps_the_order": true, "magnon_bandwidth_meV": 99, "spin_wave_stiffness_meV_Å2": 300, "exchange_stiffness_pJ_per_m": 4.4, "mean_spins_with_what_they_induce_μB": {"Mn": 3.0}, "chief_couplings": [{"pair": "Mn–Mn", "distance_Å": 3.79, "neighbours": 2, "J_meV": 6.3}, {"pair": "Mn–Mn", "distance_Å": 3.85, "neighbours": 1, "J_meV": 42.8}, {"pair": "Mn–Mn", "distance_Å": 5.33, "neighbours": 2, "J_meV": 2.7}, {"pair": "Mn–Mn", "distance_Å": 5.37, "neighbours": 6, "J_meV": 1.9}, {"pair": "Mn–Mn", "distance_Å": 5.47, "neighbours": 1, "J_meV": 2.4}, {"pair": "Mn–Mn", "distance_Å": 7.48, "neighbours": 1, "J_meV": 2.7}, {"pair": "Mn–Mn", "distance_Å": 8.46, "neighbours": 6, "J_meV": 0.6}]}, "ground_state": {"method": "r²SCAN+U", "program": "dft", "energy_above_hull_meV_per_atom": 54, "magnetic_order": "ferrimagnetic", "kind_of_order_is_decided_in_this_method": false}, "notes_on_the_results": {"notes": ["An oxide or a halide without a gap is often a false metal, whose couplings can be far from the real crystal's.", "In this calculation it is a metal. The moment on Cu (0.80 μB) counts as induced, and not as a spin. Induced moments are by Hirshfeld's partitioning.", "All of one atom's couplings add up to: Mn +95.9 meV. The model fades them out between 12 and 24 Å, and each sum is of the faded ones, though the chief couplings are given whole.", "In the model this order is stable against every small turn, so no spiral, canting or other order lies lower.", "The magnons are from linear spin-wave theory without anisotropy. Their stiffness is the geometric mean of three principal values that run from 220 to 520 meV Å². The higher magnons would be broadened by the electrons' spin flips.", "The response is on a k-mesh of 486 points, with a smearing of 0.1 eV.", "A metal's distant couplings converge slowly. In our test on 142 metals of up to 16 atoms, by the force theorem, a k-mesh 1.5 times as fine, with the couplings faded out by 36 Å, changed the mean-field temperature by a median 1%. It changed those stiffnesses and magnon speeds that we would give as values by a median 3%, and one in ten by over 14%, and it reversed the order's stability against small turns in 9 of the metals.", "The remaining notes are on the crystal's structure and ground state.", "The crystal's relaxation began in space group P-3m1 with 12 atoms in the primitive cell, and didn't keep that symmetry.", "The magnetic order is undecided, since the lowest states are too close to rank with confidence.", "The crystal comes out as a metal with its U, which suits insulators: a U favours moments, and an order of charges or orbitals that would open a gap can be missed."]}, "run_times": {"this_property": ["r²SCAN single point (12 atoms, 90 k-points, spin-polarised, light settings): 26 s on 4 vCPUs (AMD EPYC).", "r²SCAN single point with exchange couplings (12 atoms, 486 k-points, spin-polarised): 4.8 min on 8 vCPUs (Intel Xeon).", "UppASD, classical Heisenberg Monte Carlo temperature scan with the model's ground state and spin waves (2 spins and 683 couplings per cell, supercells of some thousands of spins): 4.6 min on 2 vCPUs (AMD EPYC).", "Together these used 50 vCPU-minutes."]}}